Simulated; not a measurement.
{"material": "amorphous SiO₂/largely crystalline HfO₂ with an oxide layer of 50% Hg and 50% Yb", "family": "dipole layers between amorphous silica and largely crystalline hafnia", "design": {"dopant": "Yb", "codopant": "Hg", "share": 50}, "added_cations_1e14_per_cm2": {"Hg": 3.63, "Yb": 3.63}, "method": "Learned potentials made this structure. NEP89 quenched the two films, and PET-MAD relaxed them, and then, with every mass set to 25 u, melted the middle of the stack at 5000 K, held it at 3200 K for 4.5 ps, cooled it to 1400 K in 9 ps and then to 100 K, and relaxed it. r²SCAN in VASP at 420 eV (PAW, Γ point, dipole correction) then relaxed it for up to 12 steps, towards 0.12 eV/Å. Atoms tagged 0 stayed where the potentials put them, and those tagged 2 moved as one body. A threshold shift is the vacuum step of a blank, which is the same stack with a layer of HfO₂, less this stack's. The learned potential is poor for open 4f shells, so it melted Lu in place of Yb, and only the DFT relaxation tells the two apart. There Yb is trivalent, with its 4f electrons held in the core, so their levels are left out of the gap. Our DFT code has no PAW file of Eu, Gd or Yb with 4f in the core, so VASP calculated these cells. The undoped ones are our DFT code's.", "check_against_measurements": "This method missed its check: for six elements, differences between mean shifts were 0.32 V off, where 0.25 was allowed and predicting no change gives 0.44. That supports a large change's direction, and not its size. The other quantities are unchecked. No measured shift was compared for Hg. No measured shift was compared for Yb.", "limits": "There is no silicon channel, gate metal or fixed charge, and the layer was put at the interface by hand. The potentials have no explicit long-range electrostatics. PET-MAD's energies favour large dipoles more than r²SCAN's do, so it probably exaggerates differences between layers. The slab's free faces can set its gap. The melt's height is fixed by an assumed volume for each oxide, which the added thickness mostly repeats.", "note": "This is one small glass. Its step scatters from glass to glass by 0.6 to 1.2 V, depending on the layer, so only the mean of many is a prediction. A state's shares are of its weight inside VASP's PAW spheres, and another division would give other shares.", "zero_of_the_shifts": "The blank only adds HfO₂ to HfO₂, which should shift nothing, yet its vacuum step lies 0.26 ± 0.05 V from that of the stack with no layer, for an unknown cause. So the zero of these shifts is unsure by about that much, and those from the blank were mostly more negative than the measured ones.", "left_out_of_the_mean_because": "the gap was under 0.2 eV", "r2SCAN": {"vacuum_step_hafnia_less_silica_eV": 0.146, "slab_gap_eV": 0.045, "highest_filled_state_shares": {"O": 0.92, "Si": 0.0, "Hf": 0.07, "Yb": 0.0, "Hg": 0.01}, "lowest_empty_state_shares": {"O": 0.71, "Si": 0.0, "Hf": 0.05, "Yb": 0.0, "Hg": 0.24}, "threshold_shift_V": -1.062, "largest_force_left_eV_per_angstrom": 1.165, "dopants": {"Hg": {"effective_coordination_number": 2.85, "oxygen_bond_angstrom": 2.245, "share_of_its_oxygens_on_Si": 0.64, "share_of_its_oxygens_on_Hf": 0.5}, "Yb": {"effective_coordination_number": 5.39, "oxygen_bond_angstrom": 2.201, "share_of_its_oxygens_on_Si": 0.56, "share_of_its_oxygens_on_Hf": 0.5}}, "Si_O_Si_bridges": 42, "oxygens_on_one_Si": 13, "O_O_bonds": 0}, "structure_from_the_learned_potentials": {"cell_angstrom": [10.5, 10.5, 30.0], "elements": "O O O O O O O O O O Si O O Si O Si O Si Si Si O O Si O Si Si O O O O O O O O O Si Si Si Si O O O O Si Si Si Si O O O O O O Si O Si Si Si O Si Si O O O Si O O O O O O O O O Hf O O Hf O O O O Hf Hf O Hf Hf O O O O O O O Hf Hf Hf O O O Hf O O O O Hf O O O O O Hf Hf O O O O Hf O O O Hf Hf O O Hf Hf O O O Hf O Hf O O Hf Hf O Hf O Hf O O O O Yb Yb Hg O O O O O Hg Hg Yb O O Hg O Yb O", "tags": "111111010110011001101100110001111110100000001100101011010100010101000000212212122222111121121111122112211112221212222211212122112222211111212211111111111111111111", "positions_angstrom": [[2.589, 5.01, 12.707], [3.208, 2.916, 11.063], [9.884, 9.932, 11.311], [1.564, 0.545, 10.134], [9.758, 5.486, 11.679], [8.966, 4.637, 13.883], [4.453, 9.65, 7.175], [5.178, 1.008, 18.153], [8.537, 1.467, 6.726], [7.975, 7.158, 10.798], [4.507, 0.263, 16.819], [7.376, 3.233, 5.413], [0.946, 4.693, 7.415], [2.207, 5.074, 14.307], [5.824, 0.038, 10.961], [6.876, 3.673, 9.336], [5.668, 2.308, 6.938], [8.091, 8.517, 14.207], [1.829, 2.119, 10.666], [7.638, 4.477, 6.454], [7.625, 4.601, 10.39], [6.969, 2.118, 9.816], [7.037, 1.801, 6.198], [3.736, 7.984, 9.234], [1.402, 1.047, 13.373], [0.075, 10.323, 9.914], [4.227, 7.091, 6.827], [0.634, 2.072, 7.006], [2.06, 8.692, 7.308], [2.06, 3.522, 14.858], [3.298, 5.753, 15.251], [4.077, 5.527, 10.675], [9.295, 9.54, 13.84], [1.01, 2.035, 12.078], [4.859, 3.729, 12.8], [10.15, 5.696, 7.439], [6.751, 7.378, 11.904], [1.544, 3.213, 7.744], [5.978, 0.838, 9.585], [6.539, 0.26, 5.821], [0.088, 8.867, 9.14], [5.784, 6.479, 8.803], [7.687, 3.846, 7.952], [4.573, 2.698, 8.064], [3.759, 4.333, 11.804], [4.699, 6.87, 9.982], [0.469, 8.68, 7.558], [9.09, 5.178, 6.313], [5.42, 7.79, 11.075], [5.279, 3.87, 8.978], [7.056, 8.602, 12.941], [10.352, 9.984, 6.783], [2.935, 0.714, 16.594], [10.389, 9.161, 12.693], [9.738, 0.863, 8.913], [9.862, 6.072, 13.274], [5.798, 6.813, 7.196], [8.78, 5.784, 10.434], [4.536, 1.378, 9.02], [9.944, 0.983, 7.313], [3.575, 8.362, 7.645], [6.432, 6.042, 12.686], [6.461, 5.6, 6.367], [0.65, 5.606, 14.257], [6.073, 9.755, 7.038], [8.682, 6.965, 14.172], [9.519, 5.755, 8.932], [6.605, 8.215, 6.886], [3.15, 3.108, 7.403], [6.627, 10.364, 8.453], [1.504, 2.949, 9.332], [10.481, 7.232, 7.041], [4.676, 1.43, 22.77], [9.795, 0.441, 20.88], [1.174, 8.151, 24.159], [1.171, 9.405, 22.576], [1.226, 9.803, 19.253], [6.423, 5.566, 23.059], [1.1, 6.832, 19.253], [1.176, 6.679, 22.772], [6.422, 4.192, 24.529], [8.17, 9.407, 22.576], [9.924, 5.568, 23.059], [4.676, 2.899, 24.161], [2.553, 4.643, 18.371], [1.085, 1.188, 20.024], [7.985, 9.757, 20.286], [8.569, 4.621, 19.256], [8.173, 6.682, 22.769], [0.075, 7.574, 12.676], [3.217, 8.275, 20.584], [1.177, 4.154, 22.579], [2.819, 1.967, 19.104], [6.73, 8.042, 20.547], [9.501, 3.032, 18.292], [1.2, 8.347, 20.478], [4.801, 7.17, 20.505], [2.926, 1.752, 24.587], [2.923, 4.193, 24.537], [0.46, 1.427, 14.587], [6.753, 3.776, 19.806], [9.919, 1.753, 24.586], [2.926, 7.003, 24.587], [5.144, 2.876, 20.456], [3.054, 1.167, 13.57], [2.184, 2.883, 17.451], [8.49, 2.778, 16.453], [6.423, 9.443, 24.534], [8.174, 1.435, 22.761], [4.674, 6.682, 22.768], [5.037, 6.924, 18.57], [9.921, 0.317, 23.06], [4.547, 1.133, 20.117], [6.422, 7.0, 24.586], [9.924, 7.003, 24.585], [4.68, 9.406, 22.574], [4.671, 4.154, 22.578], [2.923, 0.317, 23.059], [0.392, 1.485, 18.063], [2.831, 0.529, 21.037], [1.173, 1.43, 22.776], [6.499, 2.465, 16.944], [4.675, 8.151, 24.159], [6.008, 4.121, 18.038], [2.924, 9.444, 24.528], [8.174, 2.901, 24.155], [6.478, 8.041, 17.292], [7.582, 9.566, 18.397], [8.174, 4.159, 22.573], [6.428, 1.75, 24.584], [8.173, 8.151, 24.16], [9.922, 4.194, 24.53], [6.426, 0.314, 23.058], [6.327, 0.307, 20.907], [6.186, 3.533, 15.265], [1.43, 5.058, 20.054], [8.366, 6.554, 20.154], [6.492, 5.564, 20.856], [1.174, 2.903, 24.163], [6.112, 6.414, 16.125], [2.925, 5.565, 23.064], [9.919, 9.444, 24.531], [9.481, 8.266, 20.414], [3.113, 5.631, 20.966], [4.003, 3.242, 16.692], [6.983, 5.313, 14.502], [4.37, 5.393, 17.117], [1.137, 9.973, 16.799], [5.398, 1.081, 15.686], [7.66, 2.196, 18.839], [0.459, 3.219, 19.86], [8.159, 7.032, 18.193], [7.483, 8.774, 15.646], [7.751, 2.018, 12.844], [9.723, 8.362, 17.433], [4.246, 2.736, 14.658], [10.052, 5.698, 21.011], [0.344, 3.874, 17.01], [4.424, 0.515, 12.247], [4.835, 9.209, 16.938], [10.185, 3.351, 15.072], [1.271, 9.954, 13.017]]}, "structure_after_r2SCAN": {"cell_angstrom": [10.5, 10.5, 30.0], "elements": "O O O O O O O O O O Si O O Si O Si O Si Si Si O O Si O Si Si O O O O O O O O O Si Si Si Si O O O O Si Si Si Si O O O O O O Si O Si Si Si O Si Si O O O Si O O O O O O O O O Hf O O Hf O O O O Hf Hf O Hf Hf O O O O O O O Hf Hf Hf O O O Hf O O O O Hf O O O O O Hf Hf O O O O Hf O O O Hf Hf O O Hf Hf O O O Hf O Hf O O Hf Hf O Hf O Hf O O O O Yb Yb Hg O O O O O Hg Hg Yb O O Hg O Yb O", "tags": "111111010110011001101100110001111110100000001100101011010100010101000000212212122222111121121111122112211112221212222211212122112222211111212211111111111111111111", "positions_angstrom": [[2.913, 5.021, 12.789], [3.216, 2.923, 11.033], [9.926, 10.004, 11.308], [1.589, 0.551, 10.117], [9.82, 5.559, 11.593], [8.963, 4.614, 13.735], [4.453, 9.65, 7.175], [5.295, 1.317, 18.148], [8.537, 1.467, 6.726], [7.953, 7.171, 10.836], [4.642, 0.568, 16.824], [7.376, 3.233, 5.413], [0.946, 4.693, 7.415], [2.301, 5.181, 14.313], [5.822, -0.003, 10.941], [6.876, 3.673, 9.336], [5.668, 2.308, 6.938], [8.226, 8.602, 14.214], [1.841, 2.116, 10.649], [7.638, 4.477, 6.454], [7.619, 4.636, 10.4], [6.958, 2.136, 9.866], [7.037, 1.801, 6.198], [3.736, 7.984, 9.234], [1.486, 1.138, 13.395], [0.098, 10.337, 9.887], [4.227, 7.091, 6.827], [0.634, 2.072, 7.006], [2.06, 8.692, 7.308], [2.174, 3.631, 14.844], [3.185, 6.036, 15.33], [4.089, 5.511, 10.592], [9.427, 9.61, 13.839], [1.045, 2.075, 12.078], [5.106, 3.587, 12.507], [10.15, 5.696, 7.439], [6.779, 7.414, 11.989], [1.544, 3.213, 7.744], [5.978, 0.838, 9.585], [6.539, 0.26, 5.821], [0.088, 8.867, 9.14], [5.784, 6.479, 8.803], [7.687, 3.846, 7.952], [4.573, 2.698, 8.064], [3.863, 4.305, 11.684], [4.709, 6.888, 9.976], [0.469, 8.68, 7.558], [9.09, 5.178, 6.313], [5.417, 7.704, 11.167], [5.279, 3.87, 8.978], [7.159, 8.665, 12.965], [10.352, 9.984, 6.783], [3.078, 1.012, 16.551], [10.493, 9.264, 12.658], [9.738, 0.863, 8.913], [9.987, 6.209, 13.127], [5.798, 6.813, 7.196], [8.789, 5.848, 10.386], [4.536, 1.378, 9.02], [9.944, 0.983, 7.313], [3.575, 8.362, 7.645], [6.567, 6.136, 12.938], [6.461, 5.6, 6.367], [0.696, 5.581, 14.082], [6.073, 9.755, 7.038], [8.87, 7.036, 14.133], [9.519, 5.755, 8.932], [6.605, 8.215, 6.886], [3.15, 3.108, 7.403], [6.627, 10.364, 8.453], [1.504, 2.949, 9.332], [10.481, 7.232, 7.041], [4.786, 1.609, 22.745], [9.934, 0.587, 20.857], [1.284, 8.33, 24.135], [1.282, 9.584, 22.551], [1.367, 9.974, 19.208], [6.533, 5.745, 23.034], [1.259, 7.003, 19.378], [1.286, 6.858, 22.747], [6.532, 4.371, 24.504], [8.28, 9.586, 22.552], [10.034, 5.747, 23.034], [4.786, 3.078, 24.136], [2.63, 4.812, 18.432], [1.21, 1.369, 20.043], [8.1, 9.948, 20.345], [8.685, 4.832, 19.224], [8.283, 6.861, 22.744], [0.19, 7.67, 12.583], [3.295, 8.454, 20.619], [1.287, 4.332, 22.555], [2.919, 2.149, 19.103], [6.832, 8.262, 20.475], [9.592, 3.275, 18.268], [1.284, 8.568, 20.536], [4.885, 7.382, 20.577], [3.036, 1.931, 24.562], [3.033, 4.372, 24.513], [0.558, 1.526, 14.623], [6.84, 4.028, 19.76], [10.029, 1.932, 24.562], [3.036, 7.182, 24.562], [5.266, 3.13, 20.427], [3.133, 1.306, 13.586], [2.304, 3.092, 17.48], [8.559, 3.129, 16.393], [6.533, 9.622, 24.51], [8.284, 1.614, 22.736], [4.784, 6.86, 22.743], [5.075, 7.192, 18.613], [10.031, 0.496, 23.035], [4.665, 1.388, 20.132], [6.532, 7.18, 24.561], [10.034, 7.182, 24.56], [4.79, 9.585, 22.55], [4.781, 4.333, 22.553], [3.033, 0.496, 23.034], [0.487, 1.694, 18.072], [2.945, 0.699, 21.008], [1.283, 1.609, 22.751], [6.581, 2.768, 16.924], [4.785, 8.33, 24.134], [6.104, 4.426, 17.989], [3.034, 9.623, 24.503], [8.284, 3.08, 24.131], [6.489, 8.231, 17.43], [7.764, 9.833, 18.375], [8.284, 4.338, 22.549], [6.538, 1.929, 24.559], [8.283, 8.33, 24.136], [10.032, 4.374, 24.506], [6.536, 0.493, 23.034], [6.434, 0.513, 20.86], [6.265, 3.833, 15.138], [1.54, 5.202, 20.14], [8.447, 6.742, 20.14], [6.605, 5.778, 20.826], [1.284, 3.082, 24.139], [5.969, 6.732, 16.221], [3.035, 5.744, 23.039], [10.029, 9.623, 24.507], [9.574, 8.43, 20.39], [3.248, 5.81, 20.964], [4.103, 3.524, 16.66], [7.186, 5.696, 14.916], [4.326, 5.645, 17.19], [1.21, 10.346, 16.777], [5.521, 1.365, 15.662], [7.732, 2.47, 18.742], [0.55, 3.372, 19.843], [8.194, 7.223, 18.19], [7.644, 8.767, 15.674], [7.274, 3.68, 12.873], [9.675, 8.824, 17.528], [4.325, 2.903, 14.654], [10.154, 5.851, 20.976], [0.468, 4.036, 16.978], [4.423, 0.485, 12.241], [4.993, 9.52, 16.932], [10.332, 3.487, 15.049], [1.371, 10.048, 13.01]]}, "run_times": ["melt and quench of 2 cells with the learned potential PET-MAD, 64 runs (162 atoms): 2,066 to 5,110 s each on 4 vCPUs (AMD EPYC, Intel Xeon).", "r²SCAN relaxation in VASP, 114 runs (162 atoms): 1,235 to 19,064 s each on 16 vCPUs (AMD EPYC, Intel Xeon).", "HSE06 single point in VASP, 3 runs (162 atoms): 1,603 to 1,974 s each on 16 vCPUs (AMD EPYC)."]}